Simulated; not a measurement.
{"formula": "Rb2KPuF6", "space_group": "C2/m", "property": "orbital make-up of the electronic states", "method": {"name": "r²SCAN+U (U = 1 eV on Pu), with Löwdin's projections of the states", "program": "dft", "known_error": "We haven't tested it with a U on an f shell, and without a U another choice of orbitals often changes a share by 10 to 60% of itself, and typically moves a centre by 0.1 eV, or by 0.3 for an early metal's d and 0.7 for a metal's p."}, "notes": ["The DFT code projects the states on free atoms' orbitals, made orthogonal by Löwdin's method, and our own script averages over energy, so counts and shares are approximate.", "A shell's centre is the mean energy of the middle 80% of its filled states, over all its element's atoms, and its marks are the means around their 10% and 90% points. Its count includes its share of the bonds, so a formally empty shell has one too.", "What a shell has below the lowest energy that is counted, as in the 2s bands of N, O and F, is left out, so its count can be short.", "Energies are from the valence-band top, and states are counted down to −12 eV, or −17 for Rb 4p and K 3p. A shell may have gaps between its marks, so its centre is a mean and needn't be a level. Weight in a distant band can pull a mark far out, and the centre too.", "The U lowers the filled states of the shell that it acts on and raises the empty ones, so these figures depend on its size.", "In reality the 5f states of Pu are much changed by spin–orbit coupling and by correlation, which are left out, so their figures are only a rough guide.", "The shares of the highest filled and the lowest empty state are means over any states that are degenerate with them. Those within 0.3 eV can differ, since a flatter band nearby can outweigh that state.", "The rest of the states lies in shells that aren't named, such as most elements' outer s, or in no orbital, as between the atoms. At the lowest empty state it is so large that the named shells are a poor description. Most metals' empty p shells aren't projected on, so their neighbours' counts and shares take in part of that weight.", "The d shell of Pu is wide enough to take in part of the neighbours' states, so its weight in the filled states can be too high.", "These states are calculated without spin–orbit coupling, which would split Rb 4p.", "The remaining notes are on the crystal's structure and ground state.", "With spin–orbit coupling a gap in r²SCAN+U is usually too narrow, so it needn't be nearer the real one than the gap without.", "r²SCAN+U can choose the wrong magnetic order, or give one to a crystal that really has none."], "caution": "The crystal's structure or ground state is in some doubt; see the notes after the results.", "structure": {"cell": {"a": 11.654, "b": 6.581, "c": 6.716, "beta": 125.54}, "sites": [["Rb", "4i", 0.2499, 0, 0.7698], ["K", "2a", 0, 0, 0], ["Pu", "2d", 0, 0.5, 0.5], ["F", "4i", 0.2682, 0, 0.375], ["F", "8j", 0.0652, 0.2636, 0.7953]], "relaxed_in": "r²SCAN+U (U = 1 eV on Pu)", "starting_structure": "a calculated one from the Alexandria database"}, "values": {"filled_shells": {"Rb 4p": {"electrons_per_atom": 6.0, "centre_eV": -11.45, "lower_mark_eV": -11.5, "upper_mark_eV": -11.4}, "K 3p": {"electrons_per_atom": 6.0, "centre_eV": -13.41, "lower_mark_eV": -13.4, "upper_mark_eV": -13.4}, "Pu 6d": {"electrons_per_atom": 1.0, "centre_eV": -5.62, "lower_mark_eV": -7.5, "upper_mark_eV": -5.3}, "Pu 5f": {"electrons_per_atom": 5.2, "centre_eV": -0.47, "lower_mark_eV": -3.0, "upper_mark_eV": 0.0}, "F 2p": {"electrons_per_atom": 5.6, "centre_eV": -5.11, "lower_mark_eV": -5.8, "upper_mark_eV": -4.6}}, "shares_within_0.3_eV_of_the_valence_band_top_percent": {"Pu 5f": 96, "F 2p": 3, "the rest": 1}, "shares_within_0.3_eV_of_the_conduction_band_bottom_percent": {"Pu 5f": 91, "F 2p": 5, "the rest": 4}, "shares_of_the_highest_filled_state_percent": {"Pu 5f": 97, "F 2p": 2, "the rest": 1}, "shares_of_the_lowest_empty_state_percent": {"Pu 5f": 46, "F 2p": 3, "Pu 6d": 1, "the rest": 50}, "other_spins_edge_below_the_valence_band_top_eV": 4.41, "other_spins_edge_above_the_conduction_band_bottom_eV": 0.14, "top_and_bottom_have_opposite_spins": false}, "ground_state": {"method": "r²SCAN+U", "program": "dft", "energy_above_hull_meV_per_atom": 37, "magnetic_order": "ferromagnetic", "kind_of_order_is_decided_in_this_method": false}, "notes_on_the_results": {"notes": ["The highest energy at which Rb 4p holds most of the states is −11.35 eV, and the next band begins 5.20 eV above that. The highest energy at which K 3p holds most of the states is −13.35 eV, and the next band begins 1.70 eV above that.", "The remaining notes are on the crystal's structure and ground state.", "The ground state's moments on plutonium are the spins alone, without the orbital moments that spin–orbit coupling brings. The real moments on plutonium, and their order, may be quite different, or they may vanish.", "The magnetic order is undecided, since the lowest states are too close to rank with confidence.", "The electrons with a U may settle in several states, and this is the lowest that a search found in this cell."]}, "run_times": {"this_property": ["r²SCAN+U single point with density of states (10 atoms, 6×6×6 k-mesh, 12×12×12 k-mesh for the density of states, spin-polarised): 2.9 min on 16 vCPUs (Intel Xeon)."]}}